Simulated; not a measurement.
{"film": "amorphous In–Ga–Zn oxide (In:Ga:Zn = 3:1:1)", "defect": "an oxygen vacancy", "method": "Plane-wave PAW DFT in VASP 6.6.1, with the potentials In_d, Ga_d_GW, Zn, O and H, at 450 eV, in a periodic amorphous cell of about 72 metal atoms, made self-consistent at the one k-point (¼, ¼, ¼). Each run begins with a rough one in PBEsol, which in a charged cell gives a BRMIX warning, as it starts from neutral atoms. Every run is a single point at a structure that r²SCAN relaxed in our DFT code, in a cell that a learned potential had quenched. A defect's structure is a minimum from a search about one site. It needn't be the lowest there, nor its charge the stable one. The cell has one defect for about 100 O, and a uniform background cancels any charge. Its O are matched to the perfect film's by the least movement, which also names any vacant site, and a distance from the defect is from the nearest of that site and its H. r²SCAN and LAK are meta-GGAs, and HSE06 is a screened hybrid. A shift is a core electron's binding energy, as XPS sees it, less its element's mean in the perfect cell. An initial-state shift has no hole, and is that of the depth of r²SCAN's 1s level, for the metals too. A shift with the hole comes from the cost in total energy of taking an electron from one atom's O 1s, In 3d, Ga 2p or Zn 2p shell and out of the cell, while the valence electrons relax, without spin, and the atoms and the other core electrons are held. That cost less the 1s level's depth is set against its mean over eight O, or two atoms of that metal, drawn at random from the perfect cell, and the difference is added to the initial-state shift. A defect's cell is aligned with the perfect one on the levels of the half of the atoms that lie furthest from the defect. The atoms described are any hydroxyl's O, the nearest metal to any H on metal and, where electrons are trapped, the nearby metal or pair of metals whose spheres gain most s electrons in r²SCAN. Beside an H, those must also match the metals that hold the electrons in our DFT code. If that leaves no O or no metal, the most changed one is added, which is that within 4 Å whose 1s level the defect moves most, up or down. In, Ga and Zn count as bonded to O within 2.65, 2.35 and 2.5 Å, and to H within 2.45, 2.2 and 2.25, and H to O within 1.3.", "film's_making": "The film is modelled by 8 cubic, periodic and stoichiometric cells of 168 atoms, with no surface and no hydrogen of their own. A learned potential cooled each from a melt, at 10 K/ps from 1,900 to 700 K, at no pressure. r²SCAN relaxed the cells to zero pressure, though a cube keeps a shear stress of about 1 GPa, and aged them: it put a vacancy (neutral, and +2) or a proton at each O, or a hydride beside each metal atom, relaxed, undid that and relaxed again, and kept any form that was over 0.04 eV lower with no O–O or metal–metal bond. A wider search can still find lower ones. A sputtered or ALD film isn't made so, and its structure may differ.", "known_errors": "An initial-state shift can have the wrong sign beside a defect: in our first 450 or so defects, r²SCAN's hole added 0.4 to 1.0 eV at a hydroxyl, and took 0.3 to 1.0 eV from a metal with trapped electrons, 0.2 ± 0.1 from a hydride's metal and 0.1 ± 0.2 from an O beside a vacancy. Beside a charged defect that was alone, with no free carriers, the shifts would be roughly 0.2 eV higher for each positive charge and lower for each negative one, which can be 100% of them, and that isn't added. The few drawn atoms leave the zero of the shifts with a hole unsure by about 0.04 eV, or 8% of a shift of 0.5 eV. In five defects' cells, a cutoff of 600 eV or four k-points moved r²SCAN's shifts by at most 0.01 eV, or 2% of their mean size. Between gases, such shifts were within about 5% of those of PySCF with all electrons, though each metal had only two or three gases. No larger cell was tried, and no second code has repeated a film.", "lab_check": "Against hydroxyls' measured O 1s shifts in eight crystalline hydroxides and oxyhydroxides, r²SCAN's were 14% (0.16 eV) off on average, mostly too small, which passes our bar of 25%. LAK's and HSE06's were 12% off. In amorphous InGaZnO₄, ZnGa₂O₄ and ZnAl₂O₄, seven separations of O 1s from a metal's line, less the same in that metal's own oxide, were 92% (0.23 eV) off in r²SCAN, which misses that bar, though the sources themselves scatter by 0.1 to 0.3 eV. The shifts of metal–metal bonds in GaSe and InSe had the right sign and were 33% too small, but are too few for a test. No shift at a vacancy or a hydride was checked.", "series": "XPS shifts: oxygen vacancies in amorphous In–Ga–Zn oxide (In:Ga:Zn = 3:1:1)", "cell": {"name": "cell 8, site 110", "atoms_with_no_defect": "In42 Ga14 Zn14 O98", "side_Å": 12.97, "film's_density_g/cm³": 6.27}, "charge": "0", "metals_about_the_vacant_site_in_the_perfect_film": "In2Zn2", "atoms_within_4_Å_of_the_defect_or_described_below,_by_their_numbers_in_this_cell,_xyz_in_Å": "the vacant site: 0.00 0.00 0.00; Zn 69: 1.02 -1.00 -0.14; Zn 64: -1.34 0.32 -0.47; In 33: 1.47 1.71 0.70; O 76: -2.10 0.16 1.52; In 19: -1.29 -1.82 1.39; O 125: 2.22 -0.21 1.41; O 96: 0.24 -2.78 0.37; O 82: -2.20 -1.76 -0.72; O 156: -2.07 2.26 -0.55; O 140: 0.40 1.90 2.49; O 135: 2.48 1.59 -1.17; O 144: 2.73 -1.27 -1.01; O 146: -2.38 0.30 -2.40; O 160: -0.23 -1.31 3.18; Zn 67: -0.70 -3.22 -1.50; In 31: -0.73 0.96 -3.48; O 162: 0.66 3.62 -0.12; In 39: -1.18 0.72 3.42; In 35: 2.56 0.10 -2.66; Ga 48: -0.81 3.45 -1.20; O 70: 0.76 -0.38 -3.68; In 41: 1.70 -0.18 3.44; O 143: -0.11 2.78 -2.74", "about_this_form": ["In r²SCAN this form's highest filled level lies 0.3 to 0.7 eV under the conduction edge. "], "atoms": [{"line": "O 1s of atom 76", "is": "the most changed O within 4 Å", "neighbours_(and_how_many_O_each_metal_has)": "Ga at 1.88 Å (4 O), Zn at 2.14 Å (4 O), In at 2.14 Å (5 O), In at 2.18 Å (6 O)", "from_the_defect_Å": 2.6, "in_the_perfect_film": "Ga at 1.86 Å (4 O), In at 2.14 Å (6 O), Zn at 2.15 Å (5 O), In at 2.17 Å (6 O)", "moved_from_there_Å": 0.17, "initial-state_shift_in_r²SCAN_eV": 0.47, "of_which_the_change_from_the_perfect_film_eV": 0.36, "shift_with_the_hole_eV": {"r²SCAN": 0.47, "LAK": 0.47, "HSE06": 0.47}}, {"line": "Zn 2p of atom 64", "is": "a metal with a share of the trapped electrons", "neighbours": "O at 2.07, 2.14, 2.19 and 2.27 Å; nearest metal Zn at 2.73 Å", "from_the_defect_Å": 1.46, "in_the_perfect_film": "O at 1.94, 2.00, 2.09, 2.12 and 2.15 Å; nearest metal In at 2.77 Å", "moved_from_there_Å": 0.5, "s_electrons_gained_in_r²SCAN": 0.06, "initial-state_shift_in_r²SCAN_eV": 1.04, "of_which_the_change_from_the_perfect_film_eV": 1.09, "shift_with_the_hole_eV": {"r²SCAN": 0.41, "LAK": 0.41, "HSE06": 0.33}}], "other_atoms_within_4_Å": {"columns": "the atom (and its neighbours), its distance from the defect in Å, its initial-state shift in r²SCAN, and the change in that from the perfect film, in eV", "rows": ["Zn 69 (3 O, was 4 O) 1.44 0.96 0.84", "In 33 (5 O, was 6 O) 2.36 0.20 0.35", "In 19 (5 O, was 6 O) 2.63 0.28 0.20", "O 125 (In3Zn) 2.64 0.30 0.22", "O 96 (In2Zn2) 2.81 0.42 -0.03", "O 82 (In2GaZn2) 2.91 -0.23 -0.03", "O 156 (In2GaZn) 3.11 0.21 -0.03", "O 140 (In3Ga) 3.16 -0.17 0.09", "O 135 (In3) 3.17 -0.25 0.09", "O 144 (In3Zn) 3.18 -0.17 -0.06", "O 146 (In2GaZn) 3.40 0.47 -0.06", "O 160 (In4) 3.45 0.66 0.06", "Zn 67 (6 O) 3.62 -0.18 -0.06", "In 31 (4 O) 3.68 0.00 -0.04", "O 162 (InGa2, was In2Ga2) 3.68 0.55 -0.01", "In 39 (6 O) 3.68 -0.38 0.08", "In 35 (5 O) 3.69 0.03 0.01", "Ga 48 (4 O) 3.74 0.17 -0.03", "O 70 (In3) 3.78 -0.02 -0.07", "In 41 (6 O) 3.85 0.02 0.09", "O 143 (In2Ga) 3.90 0.34 -0.03"]}, "initial-state_shifts_in_r²SCAN_of_the_cell's_97_O": {"mean_change_from_the_perfect_film_of_the_13_within_4_Å_eV": 0.04, "greatest_eV": {"here": 0.94, "at_the_same_sites_in_the_perfect_film": 0.95}, "number_over_+0.8_eV": {"here": 2, "at_the_same_sites_in_the_perfect_film": 2}}, "mean_seconds_for_one_hole_on_16_vCPUs,_with_the_last_two_starting_from_r²SCAN's_orbitals": {"the start in PBEsol": 282, "r²SCAN": 477, "LAK": 578, "HSE06": 3055}, "run_times": ["r²SCAN ground state, with core levels and field gradients, in VASP, 2 runs (167 to 168 atoms): 418 to 690 s each on 16 vCPUs (AMD EPYC).", "single points with a core hole in r²SCAN, then LAK, then HSE06, in VASP, 2 runs (167 atoms): 4,206 to 4,582 s each on 16 vCPUs (AMD EPYC).", "LAK ground state, with core levels and field gradients, in VASP (167 atoms): 943 s on 16 vCPUs (AMD EPYC).", "HSE06 ground state, with core levels and field gradients, in VASP (167 atoms): 3,351 s on 16 vCPUs (AMD EPYC)."]}